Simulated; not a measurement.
{"formula": "FeSi", "space_group": "C2/m", "property": "magnetocrystalline anisotropy and orbital moments", "method": {"name": "r²SCAN with spin–orbit coupling, in the projected form, by second variation, summed by tetrahedra", "program": "dft", "known_error": "On 20 ferromagnetic metals in our tests, given their measured structures and orders, it had the measured easy direction for 16 and the anisotropy constant within a factor of two for 10, but another order can reverse its sign. r²SCAN has no unique form for spins that can tilt. On 60 random magnets with small cells, in the DFT code but with smearing, older PAW data and coarser k-meshes, the spin–orbit part in its multicollinear form, which we trust less, differed from the projected form's by a median of 21%, and had the other sign for 6. In the projected form, second variation came within 10% of self-consistent runs for 56 of the 58 of those that had both."}, "notes": ["The anisotropy is for 0 K, and includes the dipolar energy. We haven't tested the orbital moments against measurements.", "The remaining notes are on the crystal's structure and ground state.", "r²SCAN puts the magnetic metals Cr, Fe and Co too low in energy beside many of their compounds, so one that has been made can seem unstable, most of all where that element is among its competing phases.", "r²SCAN can give a metal moments that are too large, or that the real one lacks, and can choose the wrong order."], "values": {"anisotropy_constant_MJ_per_m3": 0.61, "anisotropy_energy_meV_per_magnetic_atom": 0.085, "easy_axis": "b", "hard_axis": "[0.60 0 1]", "direction_is_clear_of_the_k_point_error": true, "orbital_moments_μB": {"spins along b": {"Fe": 0.042}, "spins along [−0.32 0 1]": {"Fe": 0.039}}}, "structure": {"cell": {"a": 8.219, "b": 2.847, "c": 3.935, "beta": 106.38}, "sites": [["Fe", "4i", 0.1205, 0, 0.3192], ["Si", "4i", 0.38, 0, 0.1722]], "relaxed_in": "r²SCAN", "starting_structure": "a calculated one from the Alexandria database"}, "ground_state": {"method": "r²SCAN", "program": "dft", "energy_above_hull_meV_per_atom": 89, "magnetic_order": "antiferromagnetic"}, "notes_on_the_results": {"notes": ["In the calculated order, spins are parallel out to 2.62 Å, and opposed in all of the Fe–Fe pairs at 2.73 Å and in none at 2.75 Å. The real crystal's pattern can be another.", "Spin–orbit coupling is added to the collinear state by second variation. In r²SCAN the spin moments within atomic spheres are Fe ±1.65, Si ±0.04 μB.", "The easiest direction is b. Spins along [−0.32 0 1] cost 0.085 meV per magnetic atom more, and along [0.60 0 1], the hardest, 0.122. The barrier between the first two is K = 0.61 MJ/m³, to within about 0.01 from the k-points and how they are summed.", "In meV per magnetic atom, the energy along [−0.32 0 1] less that along b is made of +0.057 from spin–orbit coupling in second variation with smearing, +0.003 from removing the smearing and +0.024 from the dipolar fields between the atoms (without a sample's shape). Half the change in each element's spin–orbit energy is Fe +0.053, Si +0.004. That splits what two elements cause together equally between them, and would add up to the first part if second order were exact.", "Orbital moments are means over a site's atoms, projected on orthogonalised (Löwdin) atomic orbitals, in second variation, and positive where parallel to the atom's spin.", "The dipolar part is summed over the spin density of the run without spin–orbit coupling. It leaves out each atom's field on itself, taking an atom to be all the points that lie nearest to it.", "In its projected form, r²SCAN sees the spin density only along the direction that is being tested, so a tilt of the spins away from that direction has no exchange field.", "The finest k-mesh has 4,320 points. The directions' energies are summed on it by tetrahedra, which have no smearing but converge more slowly with the k-mesh. The density, the spin and orbital moments and the elements' shares have a Gaussian smearing of 0.1 eV. The PAW data and the cutoff, of 561 eV, are the defaults of the DFT code.", "The remaining notes are on the crystal's structure and ground state.", "The crystal lies 89 meV per atom above another structure of this formula, one from the Materials Project in space group P2_13."]}, "run_times": {"this_property": ["r²SCAN single point (8 atoms, 540 k-points, spin-polarised): 24 s on 4 vCPUs (Intel Xeon).", "NumPy and SciPy, dipolar sum over the spin density: 3 s on 4 vCPUs (Intel Xeon).", "r²SCAN single point with force-theorem magnetic anisotropy, continued from the converged state (8 atoms, 540 k-points, 4,320-point k-mesh for the non-self-consistent bands, spin-polarised): 8.4 min on 4 vCPUs (Intel Xeon).", "Together these used 35 vCPU-minutes."]}}